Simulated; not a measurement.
{"formula": "C8H4F3N", "space_group": "P2_1/c", "property": "point defect", "of": {"defect": "Cl on F's site", "site": ["F", "4e", 0.1957, 0.6113, 0.2517]}, "method": {"name": "r²SCAN+rVV10 supercell at one k-point, searched from several starting structures in PBEsol, relaxed in VASP, given its energies by single points in our DFT code, corrected for its size, and set against HSE06's band edges", "program": "VASP 6.6.1 for the supercells' structures, with our DFT code for their energies, our DFT code for the band edges and the permittivity, and pydefect 0.10.1 for the correction", "known_error": "This sort of defect wasn't checked systematically, but donors' levels deeper than 0.1 eV were 0.4 eV from measured ones on average, and anion vacancies' 0.6 eV; formation energies were 0.5 eV off for Schottky and Frenkel pairs, nearly all in halides, and a like calculation of neutral oxygen vacancies was 0.8 eV off. All those tests but the oxygen vacancies' had VASP's energies for the supercells, and not our DFT code's. The cells weren't relaxed again in our DFT code, which would usually change the energies only slightly."}, "notes": ["Charges from +2 to −2 were calculated, in a supercell of 128 atoms whose images lie 9.9 Å apart. There, at one mean-value k-point, away from Γ, VASP relaxed 18 defect structures with PBEsol, and then, with r²SCAN+rVV10, the best at each charge that the defect held. A relaxation stops, often at its first step in the second functional, once it is predicted to gain under 4 meV more in the first or 8 meV in the second, and that gain is counted. One that runs out of steps may have up to 50 meV left. The size correction (after Kumagai and Oba) uses a static permittivity of 2.7 to 3.2 by axis. Of three sites it is on the one that is lowest at a charge of 0, by 0.05 and 0.19 eV in PBEsol. Its other charges were started only there, and on another site its levels may differ.", "An electron that might trap itself beside it wasn't sought. Only the nearest neighbours are listed, so longer bonds may be left out. HSE06 often makes so wide a gap too narrow, by a few tenths of an eV or, in the widest, by over 2 eV, so levels may lie further from one edge or both than is given, and one just inside the true gap may be missed. The edges' error also passes into the formation energies of charged states, and of those with a shallow or localised carrier.", "The remaining notes are on the crystal's structure and ground state.", "In a crystal of molecules, the gap in r²SCAN+rVV10 was typically 35 to 45% narrower than by G₀W₀ in our tests."], "caution": "Some of these results are doubtful; see the notes after them.", "values": {"host_band_gap_eV": 4.77, "stable_charges": [0], "transition_levels": [], "formation_energy_with_fermi_level_at_valence_band_top_eV": {"0": 0.86}, "formation_energy_with_fermi_level_in_mid_gap_eV": 0.86, "growth_for_these_energies": {"chemical_potentials_from_elements_at_0_K_eV": {"Cl": -1.2, "F": -2.54}, "in_equilibrium_with": ["the phases into which the crystal would decompose, in its place", "elemental C", "Cl₂ gas at 1000 K and 1 bar", "solid CF₄ from the Materials Project"]}}, "structure": {"cell": {"a": 7.926, "b": 5.893, "c": 15.403, "beta": 109.05}, "sites": [["C", "4e", 0.1589, 0.2392, 0.071], ["C", "4e", 0.1654, 0.1869, 0.4162], ["C", "4e", 0.2034, 0.1166, 0.5075], ["C", "4e", 0.2115, 0.0487, 0.3549], ["C", "4e", 0.2838, 0.5937, 0.037], ["C", "4e", 0.2931, 0.6593, 0.8847], ["C", "4e", 0.3274, 0.7315, 0.9747], ["C", "4e", 0.3415, 0.6936, 0.317], ["H", "4e", 0.0982, 0.1528, 0.894], ["H", "4e", 0.1837, 0.1012, 0.2842], ["H", "4e", 0.3106, 0.6482, 0.1074], ["H", "4e", 0.3877, 0.6049, 0.4966], ["N", "4e", 0.1241, 0.1209, 0.1226], ["F", "4e", 0.1957, 0.6113, 0.2517], ["F", "4e", 0.4359, 0.6915, 0.7728], ["F", "4e", 0.4404, 0.5131, 0.3572]], "relaxed_in": "r²SCAN+rVV10", "starting_structure": "a measured one from the Crystallography Open Database"}, "ground_state": {"method": "r²SCAN+rVV10", "program": "our DFT code", "energy_above_hull_meV_per_atom": 314, "magnetic_order": "none"}, "notes_on_the_results": {"notes": ["Aligned by the mean electrostatic potential, HSE06's valence-band top lies 0.36 eV below r²SCAN+rVV10's, and its conduction-band bottom 0.41 eV above r²SCAN+rVV10's, whose gap is 4.00 eV with the supercell's settings. Unless it is said below, a deep level stays put while those edges move, so its depth changes by that edge's shift.", "The formation energies and levels are from single points in our DFT code with r²SCAN+rVV10, at the same k-point, on the structures that VASP relaxed: the perfect cell's and the defect's at charges of 0 and −2. The elements' energies are our DFT code's too, as the chemical potentials are. The structures, the spins and the orbitals that decide which states count are VASP's. So are r²SCAN's own gap and band edges above.", "The defect is neutral at every Fermi level, with no level in the gap.", "At a charge of 0, it has 1 C at 1.77 Å, where F had 1 C at 1.35 Å.", "By these energies the crystal can't form from F₂, H₂ and N₂ at 1000 K and 1 bar (−1.09 eV for F, −0.71 eV for H and −1.03 eV for N), so, of the growths that its competing phases allow, the one that needs the least of those gases is taken, whether or not it is the best. These energies put the crystal 313 meV per atom above its competing phases of other formulas, so it is taken as level with them, which narrows the chemical potentials' range or fixes them.", "These numbers aren't settled, and are only for information. With the Fermi level at the valence-band top, the formation energy came out at 11.72 eV at a charge of −2.", "No growth is in equilibrium with so unstable a crystal. Its own atoms' chemical potentials are on average 0.31 eV higher than those that are used, and one element's may be many times that, which would shift the formation energies, but not the levels. The supercell's shape and volume were held, and the strain around this Cl reaches its images, so the formation energies may be too high or too low.", "The remaining notes are on the crystal's structure and ground state.", "Its volume ends 7% smaller than in the measured structure from which it began. The calculation leaves out thermal and zero-point expansion."]}, "run_times": {"this_property": ["Our DFT code, r²SCAN single point, 2 runs (64 atoms): 9 s (18 k-points) and 19 s (60 k-points) on 16 vCPUs (AMD EPYC).", "Our DFT code, r²SCAN single point with band energies, 4 runs (64 atoms): from 13 s (32 k-points, bands at 4 k-points) to 37 s (18 k-points, bands at 89 k-points) on 16 vCPUs (AMD EPYC), summing to 1.7 min.", "Our DFT code, HSE06 single point with band energies (64 atoms, 8 k-points, bands at 2 k-points): 3.9 min on 16 vCPUs (AMD EPYC).", "Our DFT code, r²SCAN DFPT Γ-point phonons, permittivity and Born charges with their ground state (64 atoms, 18 k-points, further k-points of its own for the field's response): 2.9 min on 16 vCPUs (AMD EPYC).", "pydefect, finite-size charge corrections, 13 runs: 2 to 3 s each on 4 vCPUs (AMD EPYC), summing to 32 s.", "Our DFT code, r²SCAN+rVV10 single point, 3 runs (128 atoms, 1 k-point): from 26 s to 33 s on 4 vCPUs (Intel Xeon), summing to 90 s.", "Our DFT code, r²SCAN+rVV10 single point with band energies (64 atoms, 32 k-points, bands at 4 k-points): 53 s on 4 vCPUs (Intel Xeon).", "Its runs, timed or not, include those on the perfect crystal, and any on an element, but not those behind its hull of competing phases."]}}